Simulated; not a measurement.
{"formula": "Rb2NiCl6", "space_group": "Fm-3m", "property": "phonon spectrum", "method": {"name": "harmonic phonons by finite displacements in r²SCAN+U+rVV10", "program": "The DFT code for the forces and phonopy 4.13 for the interpolation, with our own scripts for the force constants and sums", "known_error": "In our tests of r²SCAN on insulators without moments, the highest optical frequency at Γ, without any longitudinal shift, was typically 1.3% from the measured one (91 crystals) and the entropy at 298 K 1.2% (62), with nine in ten within about 6 and 4%, but one soft polar mode was 30% too low."}, "notes": ["The force constants are from frozen waves at 3 distinct wavevectors, on a superlattice that is at least 13 Å across.", "The LO–TO splitting is from Born charges and ε∞ found by perturbation theory with r²SCAN+U.", "The optical frequencies at Γ are without the shift of the longitudinal modes.", "The sums over the modes are given whether or not the crystal survives to each temperature, and leave out anharmonicity and thermal expansion.", "An instability between the calculated wavevectors could be missed, as could a weak one to a uniform strain.", "The Debye temperature is that of a Debye spectrum with the same mean frequency, and can lie far from the usual one, which rests on the sound waves.", "The dispersion's lines are in the reciprocal axes of the conventional cell, and run from Γ up to the wave that doubles the primitive cell. A point with * is interpolated, which is least sure for the lowest branches, and can make a real mode imaginary. At ζ = 0 the longitudinal modes have their shift for that direction.", "The remaining notes are on the crystal's structure and ground state.", "In a compound of low-spin Fe, Co or Ni without moments, the gap in r²SCAN+U+rVV10 can be too wide as well as too narrow."], "values": {"has_imaginary_modes": false, "highest_frequency_cm-1": 368, "optical_frequencies_at_gamma_cm-1": [72, 72, 72, 73, 73, 73, 90, 90, 90, 152, 152, 152, 193, 193, 193, 215, 215, 215, 250, 250, 306, 360, 360, 360], "highest_longitudinal_frequency_at_gamma_cm-1": 368, "frequencies_at_zone_boundary_cm-1": {"L": [39, 39, 60, 60, 78, 82, 84, 85, 87, 87, 94, 94, 147, 156, 156, 188, 188, 189, 210, 210, 222, 253, 253, 302, 349, 349, 367], "X": [58, 58, 58, 58, 73, 75, 82, 86, 86, 93, 100, 100, 152, 154, 154, 184, 184, 193, 214, 214, 214, 250, 256, 300, 349, 354, 354]}, "dispersion_cm-1": {"(ζ, 0, 0)": {"ζ = 0": [0, 0, 0, 72, 72, 72, 73, 73, 73, 90, 90, 106, 152, 152, 152, 193, 193, 193, 215, 215, 216, 250, 250, 306, 360, 360, 368], "ζ = 1/2*": [34, 34, 53, 69, 69, 73, 74, 81, 81, 94, 94, 101, 152, 153, 153, 189, 189, 193, 214, 214, 214, 250, 254, 303, 357, 357, 358], "ζ = 1": [58, 58, 58, 58, 73, 75, 82, 86, 86, 93, 100, 100, 152, 154, 154, 184, 184, 193, 214, 214, 214, 250, 256, 300, 349, 354, 354]}, "(ζ, ζ, 0)": {"ζ = 0": [0, 0, 0, 72, 72, 72, 73, 73, 73, 90, 90, 106, 152, 152, 152, 193, 193, 193, 215, 215, 216, 250, 250, 306, 360, 360, 368], "ζ = 1/2*": [37, 49, 62, 65, 66, 77, 80, 86, 87, 92, 94, 96, 150, 153, 156, 189, 189, 189, 210, 214, 218, 252, 253, 302, 349, 354, 362], "ζ = 1": [58, 58, 58, 58, 73, 75, 82, 86, 86, 93, 100, 100, 152, 154, 154, 184, 184, 193, 214, 214, 214, 250, 256, 300, 349, 354, 354]}, "(ζ, ζ, ζ)": {"ζ = 0": [0, 0, 0, 72, 72, 72, 73, 73, 73, 90, 90, 106, 152, 152, 152, 193, 193, 193, 215, 215, 216, 250, 250, 306, 360, 360, 368], "ζ = 1/4*": [25, 25, 50, 67, 67, 75, 78, 80, 80, 93, 93, 101, 150, 154, 154, 191, 191, 191, 213, 213, 219, 251, 251, 304, 355, 355, 367], "ζ = 1/2": [39, 39, 60, 60, 78, 82, 84, 85, 87, 87, 94, 94, 147, 156, 156, 188, 188, 189, 210, 210, 222, 253, 253, 302, 349, 349, 367]}}, "density_of_states": {"bin_width_cm-1": 20, "percent_of_modes": [0, 2, 7, 15, 19, 0, 0, 11, 0, 11, 11, 0, 7, 0, 0, 4, 0, 9, 2]}, "mean_frequency_cm-1": 164, "mean_frequency_by_element_cm-1": {"Rb": 76, "Ni": 270, "Cl": 176}, "debye_temperature_of_the_mean_frequency_K": 315, "widest_gap_cm-1": 44, "branch_groups": [{"branches": 12, "range_cm-1": [0, 106], "kinetic_energy_percent": {"Rb": 49, "Cl": 45}}, {"branches": 3, "range_cm-1": [147, 156], "kinetic_energy_percent": {"Cl": 99}}, {"branches": 3, "range_cm-1": [184, 193], "kinetic_energy_percent": {"Cl": 99}}, {"branches": 3, "range_cm-1": [210, 222], "kinetic_energy_percent": {"Cl": 89, "Ni": 11}}, {"branches": 2, "range_cm-1": [250, 256], "kinetic_energy_percent": {"Cl": 100}}, {"branches": 1, "range_cm-1": [300, 306], "kinetic_energy_percent": {"Cl": 100}}, {"branches": 3, "range_cm-1": [348, 368], "kinetic_energy_percent": {"Ni": 65, "Cl": 35}}], "zero_point_energy_meV_per_atom": 30.5, "vibrational_free_energy_meV_per_atom": {"50 K": 30, "100 K": 24, "200 K": 2, "298 K": -30, "600 K": -173, "1000 K": -423}, "vibrational_entropy_J_per_K_mol_atoms": {"50 K": 5.4, "100 K": 14.1, "200 K": 27.4, "298 K": 36.5, "600 K": 53.3, "1000 K": 65.9}, "isochoric_heat_capacity_J_per_K_mol_atoms": {"50 K": 9.0, "100 K": 16.2, "200 K": 21.7, "298 K": 23.3, "600 K": 24.5, "1000 K": 24.8}, "isochoric_specific_heat_at_298_K_J_per_g_K": 0.475, "mean_on_site_force_constant_N_per_m": {"Rb": 31, "Ni": 304, "Cl": 79}, "rms_displacement_along_one_axis_at_298_K_Å": {"Rb": 0.147, "Ni": 0.114, "Cl": 0.144}, "rms_displacement_along_one_axis_at_0_K_Å": {"Rb": 0.054, "Ni": 0.043, "Cl": 0.061}}, "structure": {"cell": {"a": 9.663}, "sites": [["Rb", "8c", 0.25, 0.25, 0.25], ["Ni", "4a", 0, 0, 0], ["Cl", "24e", 0.2311, 0, 0]], "relaxed_in": "r²SCAN+U+rVV10 (U = 2.4 eV on Ni)", "starting_structure": "a calculated one from the Alexandria database"}, "ground_state": {"method": "r²SCAN+U+rVV10", "program": "dft", "energy_above_hull_meV_per_atom": 75, "magnetic_order": "none"}, "notes_on_the_results": {"notes": ["The zone's boundary is listed only where a wave doubles the cell. The softest mode there has 50% of its kinetic energy on Cl, 36% on Rb and 14% on Ni, and moves the atoms mostly across the wavevector."]}, "run_times": {"this_property": ["r²SCAN+U+rVV10 single point (9 atoms, 6×6×6 k-mesh): 14 s on 4 vCPUs (Intel Xeon).", "r²SCAN+U+rVV10 single point, 11 runs: from 14 s (9 atoms, 6×6×6 k-mesh) to 44 s (18 atoms, 108 k-points) on 16 vCPUs, summing to 4.5 min.", "r²SCAN+U DFPT permittivity and Born charges with their ground state (9 atoms, 6×6×6 k-mesh, further k-points of its own for the field's response): 16 s on 16 vCPUs (Intel Xeon).", "phonopy, phonon spectrum and thermal properties from given force constants (9 atoms): 2 s on 4 vCPUs (Intel Xeon).", "phonopy, phonon density of states from given force constants (9 atoms): 3 s on 4 vCPUs (Intel Xeon).", "phonopy, phonon dispersion from given force constants (9 atoms): 2 s on 4 vCPUs (Intel Xeon).", "Together these used 78 vCPU-minutes."]}}